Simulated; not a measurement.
{"what": "Decomposition of RuF3 in the gas", "formula": "RuF3", "about": "The first step by which one uncharged molecule falls into two, in the gas, which competes with atomic layer deposition. Routes of several steps, chains of radicals, reactions between molecules and those on surfaces weren't searched, and any of them can be far faster. The molecule is a precursor, a co-reactant or a possible by-product of a cycle that deposits a conductor, and may never have been made. Formulas show which atoms are joined, and no multiple bonds.", "method": {"program": "The DFT code, in Gaussian basis sets, with all electrons and scalar relativity (X2C), but for the values that are marked as in plane waves.", "search": "The learned potential OrbMol-v2 searched each species' shapes, conformers and spins. It also ranked the breaking of every bond outside a ring, and the usual eliminations, in which an atom or group moves through a ring of up to six to another that then leaves. It sought the saddles of up to six with low products. DFT followed the loss of each ligand from a metal, and what the potential found likeliest of the rest. Retro-ene steps, those that break two bonds of a ring, and most within one alkyl group weren't searched.", "structures": "The lowest few forms of each low spin, and the saddles, were relaxed in PBE0-D3(BJ), which also gave the harmonic vibrations. That used x2c-TZVPPall on C and H, and the energies' basis on other atoms.", "energies": "Single points on those structures, each with a search for lower electronic states, in x2c-TZVPPall (quadruple zeta from K on) with added diffuse functions, and with no counterpoise correction. Open shells are unrestricted, and so is a singlet where that lowers it. Each species has the spin that is lowest in ωB97M-V, which is the main method, and a saddle has the molecule's. ωB97M(2) is a double hybrid, which can fail badly for a partly filled d shell.", "CCSD(T)": "On restricted Hartree–Fock orbitals, in x2c-TZVPPall, plus MP2's change on going to x2c-QZVPPall with added diffuse functions. Hf to Hg instead have cc-pwCVTZ-PP and cc-pwCVQZ-PP, with core potentials. The valence is correlated, with any shells just under it. It isn't extrapolated to a complete basis.", "plane_waves": "Four functionals that are used on metals' surfaces are shown for comparison, and enter no rate. They are PAW single points on the same structures and spins, with 10 Å or more between periodic images, and cutoffs centred on 510 or 570 eV. RPBE has no dispersion, and optB88-vdW is close kin to rev-vdW-DF2, so their agreement shows little.", "thermal_terms": "An ideal gas of rigid rotors with unscaled harmonic vibrations, in one conformer. The entropy of modes under about 100 cm⁻¹ is damped by Grimme's formula. All the methods share these terms, and the spin–orbit shift.", "charges_and_bond_orders": "Intrinsic charges come from the DFT code's own form of intrinsic atomic orbitals, and bond orders are Wiberg–Mayer indices in similar orbitals.", "rates": "A channel with a saddle has transition-state theory's rate, with no tunnelling. One without is a rough ceiling, as no path was calculated: the equilibrium constant, times the rate at which its products would rejoin at every collision of hard spheres 5 Å across. That ceiling and kT/h cap every channel. A barrier to rejoining, a change of spin or the need to line up can make the real rate lower by powers of ten. Each is then slowed to 100 Pa of N2 by Lindemann and Hinshelwood's formula, with strong collisions and harmonic states. They're forward rates alone, and an error of 10 kJ/mol changes one 8-fold at 300 °C. The shared entropies' error can be tenfold too, and isn't in the spread."}, "check_against_measurements": "On 30 measured transition metals' bond enthalpies (nearly all to F, Cl or methyl, and none of them to Zr or Hf), ωB97M-V is off by a mean of 18 kJ/mol (4.8%), and passes the marks that were set beforehand. Those had too few cases like this molecule's fastest channel to check it. Against 5 measured rates of silanes' and aluminium alkyls' eliminations at high pressure, the rates were off by a mean factor of 18.1 in ωB97M-V, 19.8 in PBE0-D3(BJ) and 86.0 in r²SCAN-D4. As free-energy barriers, in ωB97M-V, 8 differences between them of over 0.2 eV (0.68 on average) were 29% off, and 100% had the right sign. So ωB97M-V missed our pass mark (tenfold, with differences under 50% off and 85% right in sign). No transition metal's rate was checked, nor the slowing at low pressure.", "searched": {"starts_of_the_molecule": 66, "channels_ranked_by_the_learned_potential": 2, "saddles_sought": 0, "saddles_that_it_found": 0}, "doubts": ["Some of these results are doubtful; see the notes after them."], "channels": [{"reaction": "RuF3 → RuF2 + F", "how": "a ligand leaves the metal", "products_less_the_molecule": {"enthalpy_at_298_K_kJ_per_mol": {"ωB97M-V": 313.9, "PBE0-D3(BJ)": 310.9, "r²SCAN-D4": 343.7, "ωB97M(2)": 315.7, "CCSD(T)": 300.2}, "agreement": "They agree on its sign, and span 44 kJ/mol, or 14% of ωB97M-V's.", "the_same_in_plane_waves": {"rev-vdW-DF2": 380.2, "r²SCAN+rVV10": 348.7, "optB88-vdW": 372.9, "RPBE": 339.5}, "spin–orbit_shift_within_those_kJ_per_mol (self-consistent two-component PBE0's)": -1.7, "PBE0-D3(BJ)_entropy_at_298_K_and_1_bar_J_per_mol_K": 107}, "ceiling_on_the_forward_rate_at_300_°C": {"log10_per_s_in_100_Pa_of_N2": {"ωB97M-V": -15.5, "PBE0-D3(BJ)": -15.2, "r²SCAN-D4": -18.0, "ωB97M(2)": -15.6, "CCSD(T)": -14.3}, "in_ωB97M-V": {"at_high_pressure": {"log10_per_s": -13.0, "Arrhenius_energy_kJ_per_mol": 315, "log10_of_the_prefactor_per_s": 15.7}, "log10_of_the_share_of_10_Pa_of_this_reactant_that_this_step_alone_would_split_at_equilibrium": -9.5}}}], "these_channels_together": {"conditions": "10 Pa of the vapour in 100 Pa of N2. In ωB97M-V at 300 °C the fastest is RuF3 → RuF2 + F, which has only a ceiling. It's for single molecules, with no oligomer counted.", "fastest_of_them_at_300_°C": "the same in every method", "log10_of_the_ceiling_on_the_forward_rate_per_s": {"100 °C": {"ωB97M-V": -30.1, "PBE0-D3(BJ)": -29.7, "r²SCAN-D4": -34.1, "ωB97M(2)": -30.3, "CCSD(T)": -28.3}, "200 °C": {"ωB97M-V": -21.2, "PBE0-D3(BJ)": -20.9, "r²SCAN-D4": -24.3, "ωB97M(2)": -21.4, "CCSD(T)": -19.8}, "300 °C": {"ωB97M-V": -15.5, "PBE0-D3(BJ)": -15.2, "r²SCAN-D4": -18.0, "ωB97M(2)": -15.6, "CCSD(T)": -14.3}, "400 °C": {"ωB97M-V": -11.5, "PBE0-D3(BJ)": -11.3, "r²SCAN-D4": -13.6, "ωB97M(2)": -11.6, "CCSD(T)": -10.5}}, "spread_across_methods_in_powers_of_ten": {"100 °C": 5.8, "200 °C": 4.5, "300 °C": 3.7, "400 °C": 3.1}, "°C_at_which_the_ceiling_on_the_forward_rate_reaches_0.01_per_s": {"ωB97M-V": "over 800", "PBE0-D3(BJ)": "over 800", "r²SCAN-D4": "over 800", "ωB97M(2)": "over 800", "CCSD(T)": "over 800"}, "°C_at_which_RuF3 → RuF2 + F_alone_would_split_1%_of_10_Pa_of_its_reactant_at_equilibrium": {"ωB97M-V": "over 800", "PBE0-D3(BJ)": "over 800", "r²SCAN-D4": "over 800", "ωB97M(2)": "over 800", "CCSD(T)": "over 800"}}, "species": [{"species": "RuF3", "spin_in_ωB97M-V": "quartet", "spins_relaxed_in_DFT": ["doublet", "quartet", "sextet"], "other_low_spins'_electronic_energies_over_it_kJ_per_mol": {"doublet": {"ωB97M-V": 34.8, "PBE0-D3(BJ)": 48.3, "r²SCAN-D4": 55.3, "ωB97M(2)": 33.1}}, "in_PBE0-D3(BJ)": {"ligands": [{"ligand": "F", "count": 1, "distances_Å": {"Ru–F": [1.857]}, "summed_bond_order": 0.76, "intrinsic_charge_e": -0.5}, {"ligand": "F", "count": 2, "distances_Å": {"Ru–F": [1.842]}, "summed_bond_order": 0.71, "intrinsic_charge_e": -0.53}], "centre's_charge_e": {"intrinsic": 1.57, "Bader": 1.77}, "dipole_moment_D": 2.51, "highest_filled_level_eV": -8.29, "orbital_gap_eV": 3.76, "zero_point_energy_kJ_per_mol": 15.0, "entropy_at_298_K_J_per_mol_K": 321, "atoms_Å": "Ru 0.000 0.000 0.000; F 1.503 0.713 -0.827; F 0.711 -1.628 0.487; F -1.142 1.424 -0.250"}}, {"species": "RuF2", "spin_in_ωB97M-V": "quintet", "spins_relaxed_in_DFT": ["singlet", "triplet", "quintet"], "other_low_spins'_electronic_energies_over_it_kJ_per_mol": {"broken-symmetry triplet": {"ωB97M-V": 53.8, "PBE0-D3(BJ)": 63.1, "r²SCAN-D4": 63.2, "ωB97M(2)": 64.3}}, "in_PBE0-D3(BJ)": {"ligands": [{"ligand": "F", "count": 2, "distances_Å": {"Ru–F": [1.87]}, "summed_bond_order": 0.67, "intrinsic_charge_e": -0.59}], "centre's_charge_e": {"intrinsic": 1.19, "Bader": 1.31}, "atoms_Å": "Ru 0.000 0.000 0.000; F 0.440 1.594 0.875; F -0.440 -1.594 -0.875"}}, {"species": "F", "spin_in_ωB97M-V": "doublet"}], "relaxed_again_in_plane_waves": {"method": "From the same search, relaxed in rev-vdW-DF2 with the spin held, and with vibrations by finite differences. Its entropy is harmonic, at 1 bar, with softer modes raised to 50 cm⁻¹.", "species": [{"species": "RuF3", "in_rev-vdW-DF2": {"spin": "quartet", "entropy_at_298_K_J_per_mol_K": 335, "wavenumbers_cm⁻¹_(imaginary_as_negative)": "30 110 164 616 637 671"}, "other_low_spins'_electronic_energies_over_it_kJ_per_mol": {"doublet": {"rev-vdW-DF2": 27.5, "r²SCAN+rVV10": 50.9, "optB88-vdW": 29.3, "RPBE": 35.2}}}]}, "notes_on_the_results": {"doubts": ["RuF2 has a degenerate ground state, whose spin–orbit lowering (about 12 kJ/mol to first order) is treated only roughly, and may be off by half or more. Every method shares that error."]}, "run_times": ["search over shapes, conformers and spins, with the learned potential OrbMol-v2, 2 runs (3 to 4 atoms): 21 to 41 s each on 4 vCPUs (AMD EPYC).", "rev-vdW-DF2 relaxations and vibrations in plane waves, in the DFT code (4 atoms): 2,419 s on 8 vCPUs (AMD EPYC).", "single points in four functionals in plane waves, in the DFT code, 5 runs (1 to 4 atoms): 52 to 302 s each on 8 vCPUs (AMD EPYC).", "PBE0-D3(BJ) relaxations and vibrations, in the DFT code, 3 runs (1 to 4 atoms): 5 to 1,736 s each on 4 vCPUs (AMD EPYC).", "single points in four functionals, with PBE0's charges and bond orders, in the DFT code, 5 runs (1 to 4 atoms): 7 to 150 s each on 4 vCPUs (AMD EPYC).", "survey of the ways to fall apart, with the learned potential OrbMol-v2 (4 atoms): 23 s on 4 vCPUs (Intel Xeon).", "PBE0 single points without and with spin–orbit coupling, in the DFT code, 3 runs (2 to 4 atoms): 4 to 39 s each on 4 vCPUs (AMD EPYC).", "CCSD(T) in a triple-zeta basis, and MP2 in a quadruple-zeta one, in the DFT code (4 atoms): 193 s on 8 vCPUs (AMD EPYC).", "CCSD(T) in a triple-zeta basis, and MP2 in a quadruple-zeta one, in the DFT code, 2 runs (1 to 3 atoms): 4 to 44 s each on 4 vCPUs (AMD EPYC)."]}